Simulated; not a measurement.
{"formula": "BaCa8", "space_group": "I4/mmm", "property": "electric field gradients and quadrupole couplings", "method": {"name": "r²SCAN", "program": "dft", "known_error": "In our tests on 74 crystals, 83 quadrupole couplings of various elements lay typically 10% from the measured ones, and within 25% four times in five, though small ones can be far off."}, "notes": ["The gradients are for atoms at rest. Vzz is the tensor's principal value of largest size. A coupling is the size of eQVzz/h, for the isotope's tabulated quadrupole moment Q (Stone, IAEA, INDC(NDS)-0833, 2021). A site's number counts its element's sites in the structure's order."], "caution": "Some of these results are doubtful; see the notes after them.", "values": {"sites": {"Ba": {"Vzz_1e21_V_per_m2": -1.33, "asymmetry": 0.0, "Vzz_axis": "along c", "isotope": "137Ba", "quadrupole_coupling_size_MHz": 7.56, "highest_NQR_line_MHz": 3.78}, "Ca1": {"Vzz_1e21_V_per_m2": -0.27, "asymmetry": 0.62, "isotope": "43Ca", "quadrupole_coupling_size_MHz": 0.267, "highest_NQR_line_MHz": 0.055}, "Ca2": {"Vzz_1e21_V_per_m2": -0.28, "asymmetry": 0.16, "isotope": "43Ca", "quadrupole_coupling_size_MHz": 0.278, "highest_NQR_line_MHz": 0.059}}}, "structure": {"cell": {"a": 11.996, "c": 5.686}, "sites": [["Ba", "2a", 0, 0, 0], ["Ca", "8h", 0.328, 0.328, 0], ["Ca", "8i", 0.338, 0, 0]], "relaxed_in": "r²SCAN", "starting_structure": "a calculated one from the Alexandria database"}, "ground_state": {"method": "r²SCAN", "program": "dft", "energy_above_hull_meV_per_atom": 17, "magnetic_order": "none"}, "notes_on_the_results": {"notes": ["At Ca1 and Ca2, a coarser mesh of k-points may change the gradient by up to a quarter, or by 0.04 × 10²¹ V/m² where it is small."]}, "run_times": {"this_property": ["r²SCAN single point with electric field gradients, 2 runs (9 atoms): 10 s (648 k-points) and 11 s (1,029 k-points) on 16 vCPUs (AMD EPYC)."]}}